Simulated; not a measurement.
{"step": "AlH3Br* → AlH2Br* + H*", "face": "Mo(110)", "about": "Part of a network of reactions for the thermal atomic layer deposition of Mo on itself. The slab was cut from the crystal at rev-vdW-DF2's lattice (a = 3.149 Å), and is 6.7 Å thick, with its lowest 50% of atoms held. In rev-vdW-DF2's tests of this slab with Cl, CO and an adatom, a finer k-mesh than the energies' moved an energy of adsorption by up to 0.03 eV (1.5%), a wider cell (where the site was the same) by 0.02 eV (0.8%), and more held layers by 0.02 eV (0.9%), where the percentages are of those energies' mean size. ", "method": "Plane-wave PAW DFT in our DFT code. rev-vdW-DF2 made the structures and vibrations, from starts that learned potentials proposed, and r²SCAN+rVV10, optB88-vdW and RPBE are single points on those structures. optB88-vdW is close kin to rev-vdW-DF2, so their agreement shows little, and RPBE has no dispersion, so it binds large fragments too weakly. A star marks what is adsorbed. Each fragment is alone in its cell on a clean face, where a film that grows is crowded and rough. Energies are electronic, with no zero-point energy unless they say so. The slab is Mo64, with its lowest 32 atoms held, in a cell of 1.12 nm² by 25 Å, with a dipole correction. Its k-mesh is 2×2 shifted for structures and 3×3 for energies, which are extrapolated from a Gaussian smearing of 0.2 eV. Each energy had a search for lower electronic states. rev-vdW-DF2's also tested for a magnet, and the other methods have spin only where it found one. Wavenumbers are with the slab held still, so by the reduced mass the stretch of a bond to one of its atoms is too low, by up to about half where that atom is much the lighter. Reactants and products are each at their lowest found, and apart, from runs that aren't among those timed here. Atoms count as bonded within 1.22 times the sum of their covalent radii plus 0.1 Å, and hollows of different stacking aren't told apart.", "search": "The learned potential PET-MAD began 18 scans and 40 guesses with the bonds half made, and refined the lowest, which it also tried at 24 other places. Another learned potential climbed from 32 copies of the lowest tops. A second search began from a low pose of AlH3Br* that DFT had relaxed. DFT tried 3 of the lowest paths, and a lower one may exist. Moves between sites and conformers are taken to be faster than the step. One calculator jumped between all these structures, which is the likely cause of any warning on its trajectory's energy.", "known_errors": ["Against 15 barriers of small molecules on Ru, Rh, Ir and NiAl, derived from measurements (three are those of functionals that match molecular beams, one of them RPBE), the mean absolute error was 0.41 eV (46% of the mean size) in rev-vdW-DF2, 0.50 (55%) in r²SCAN+rVV10, 0.35 (39%) in optB88-vdW and 0.16 (18%) in RPBE. On average rev-vdW-DF2 put the 7 from the gas 0.56 eV (77%) too low, the 5 splittings on the surface 0.29 eV (31%) too low and the 3 recombinations 0.28 eV (22%) too high. In rev-vdW-DF2, 29 differences between them of over 0.2 eV (0.87 on average) were 58% off, and 86% had the right sign. So rev-vdW-DF2 missed our pass mark (0.2 eV and 25%, with differences under 50% off and 85% right in sign). RPBE met it. Trends between faces are barely tested. No measured case had a halogen, a precursor or a large ligand, or was on Mo or a silicide.", "In all 26 whole reactions that were checked against tabulated enthalpies (of metal halides, carbonyls and RuO₄), all four methods put the way from the gaseous precursor to the film too far uphill, by a mean 1.6 to 1.9 eV a molecule (47% to 57% of the mean size). Their spread doesn't show this error, and how it's shared among the steps is unknown.", "A random 162 steps were searched again on PET-MAD alone, about three times as hard and from another seed. In rev-vdW-DF2 its top was over 0.1 eV lower (about 14% of a typical barrier) in 24, and that much higher in 11. Only 10 of the lower ones were converged saddles that lead to the products, and those were at most 0.5 eV lower.", "As a test of the program alone, VASP made r²SCAN+rVV10 single points on the same structures for 1099 steps of smaller fragments without spin. Its barriers differed from our DFT code's by a mean 0.004 eV (0.6% of their mean size), and by at most 0.03."], "outcome": "The top is a saddle that was converged on DFT's forces, with a negative curvature along its mode. DFT relaxations from its two sides gave the structures before and after it. Those could stop at 0.05 eV/Å, so either may be a shelf and no true minimum. The Al–H distance is already 2.16 Å in the minimum before this saddle, as such a bond is stretched in the reactant too.", "top_above_the_reactants_eV": {"rev-vdW-DF2": 0.06, "r²SCAN+rVV10": 0.08, "optB88-vdW": 0.06, "RPBE": 0.06, "range": "0.02 eV, of values near zero (0.02 eV without RPBE)"}, "reaction_energy_eV": {"rev-vdW-DF2": -0.13, "r²SCAN+rVV10": -0.14, "optB88-vdW": -0.18, "RPBE": -0.46, "range": "0.33 eV, 145% of their mean size (0.05 eV without RPBE)", "signs": "agree"}, "rates": {"about": "By transition-state theory, at kT/h over the highest in free energy of the top and the two sides, with no tunnelling, diffusion or count of equivalent paths. Where two fragments meet, a constant is per site, and is to be multiplied by both coverages. The adsorbate's atoms vibrate harmonically on a rigid slab, with imaginary modes and those under 50 cm⁻¹ raised to that, which understates the entropy of what is loosely bound.", "°C": [200, 300, 400], "forward": {"rev-vdW-DF2_zero_point_change_to_the_top_eV": -0.02, "rev-vdW-DF2_prefactor_over_the_top_at_300_°C_per_s": "6.9e+12", "log10_rate_constant_per_s": {"rev-vdW-DF2": [12.4, 12.5, 12.6], "r²SCAN+rVV10": [12.2, 12.3, 12.4], "optB88-vdW": [12.5, 12.6, 12.6], "RPBE": [12.4, 12.5, 12.6], "range": [0.3, 0.3, 0.2], "range_without_RPBE": [0.3, 0.3, 0.2]}}, "backward": {"rev-vdW-DF2_zero_point_change_to_the_top_eV": -0.05, "rev-vdW-DF2_prefactor_over_the_top_at_300_°C_per_s": "7.5e+12", "log10_rate_constant_per_s": {"rev-vdW-DF2": [11.3, 11.6, 11.9], "r²SCAN+rVV10": [11.0, 11.4, 11.7], "optB88-vdW": [10.8, 11.2, 11.5], "RPBE": [7.7, 8.7, 9.4], "range": [3.6, 2.9, 2.5], "range_without_RPBE": [0.5, 0.4, 0.4]}}}, "in_rev-vdW-DF2": {"apart": {"AlH3Br*": "Al to 3 Mo; Br to 3 Mo; H to 3 Mo; H to 1 Mo", "AlH2Br*": "Al to 3 Mo; H to 1 Mo (×2)", "H*": "H to 3 Mo"}, "along_the_path": {"before": {"eV_against_the_top_on_the_structures_mesh": -0.07, "parting_Al1–H3_Å": 2.16, "bonded": "Al to 3 Mo; Br to 3 Mo; H to 3 Mo; H to 1 Mo"}, "top": {"eV_against_the_top_on_the_structures_mesh": 0.0, "parting_Al1–H3_Å": 2.29, "bonded": "Al to 3 Mo; Br to 3 Mo; H to 2 Mo; H to 1 Mo"}, "after": {"eV_against_the_top_on_the_structures_mesh": -0.37, "parting_Al1–H3_Å": 2.82, "bonded": "Al to 3 Mo; Br to 3 Mo; H to 3 Mo; H to 1 Mo"}}, "at_the_top": {"bonds_to_the_slab_Å": {"Al1–Mo(s)": [2.67, 2.72, 2.82], "Br2–Mo(s)": [2.69, 2.72, 2.78], "H3–Mo(s)": [1.93, 1.98], "H5–Mo(s)": [1.85]}, "own_bonds_Å": {"Al1–Br2": 2.89, "Al1–H4": 1.59, "Al1–H5": 1.8}, "bader_charge_e": -0.82, "bader_charges_e": {"Al1": 1.5, "Br2": -0.56, "H3": -0.46, "H4": -0.68, "H5": -0.61}, "work_function_eV": {"clean": 4.84, "with_it": 4.77}, "d_band_centre_of_the_bonded_atoms_when_clean_eV": -0.21, "largest_move_of_a_slab_atom_Å": 0.09, "wavenumbers_cm-1": "606i 70 81 118 147 159 280 392 435 494 868 1032 1179 1444 1880", "structure_Å": "Al1 0.00 0.00 2.20; Br2 -0.79 2.78 2.17; H3 0.37 -1.99 1.13; H4 0.13 -0.03 3.78; H5 -1.69 -0.53 1.86; Mo(s) -1.36 -0.83 0.07; Mo(s) 1.46 -0.82 0.05; Mo(s) 0.57 1.74 0.06; Mo(s) -2.27 1.80 0.03; Mo(s) -0.43 4.36 0.02; Mo(s) -0.40 -3.43 0.00"}}, "doubts": ["Some of these results are doubtful; see the notes after them."], "notes_on_the_results": {"doubts": ["AlH3Br* is 0.43 eV higher in rev-vdW-DF2 in the lowest pose found with no bond past the usual limit."]}, "run_times": ["a search for a fragment's poses with the learned potential PET-MAD (69 atoms): 158 s on 16 vCPUs (Intel Xeon).", "a search for a step's saddles with the learned potential PET-MAD, 2 runs (69 atoms): 643 to 970 s each on 16 vCPUs (AMD EPYC).", "rev-vdW-DF2 search for a saddle and its ends in our DFT code, with the learned potential PET-MAD choosing the steps, 3 runs (69 atoms): 137 to 3,858 s each on 16 vCPUs (AMD EPYC, Intel Xeon).", "rev-vdW-DF2 relaxation of a slab in our DFT code (64 atoms): 29 s on 16 vCPUs (AMD EPYC).", "rev-vdW-DF2 single point on a slab in our DFT code, with a search for lower electronic states, 3 runs (64 to 69 atoms): 20 to 554 s each on 16 vCPUs (AMD EPYC, Intel Xeon).", "r²SCAN+rVV10 single point on a slab in our DFT code, with a search for lower electronic states, 2 runs (64 to 69 atoms): 166 to 284 s each on 16 vCPUs (AMD EPYC).", "optB88-vdW single point on a slab in our DFT code, with a search for lower electronic states, 2 runs (64 to 69 atoms): 41 to 56 s each on 16 vCPUs (AMD EPYC).", "RPBE single point on a slab in our DFT code, with a search for lower electronic states, 2 runs (64 to 69 atoms): 45 to 60 s each on 16 vCPUs (AMD EPYC, Intel Xeon).", "searches for saddles and their ends with a learned potential, and not DFT (69 atoms): 27 s on one shared H100.", "rev-vdW-DF2 force constants of an adsorbate by finite differences in our DFT code (69 atoms): 372 s on 16 vCPUs (AMD EPYC)."]}